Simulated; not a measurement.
{"formula": "C4H6S4", "space_group": "P2_1/c", "property": "refractive index and optical absorption", "method": {"name": "r²SCAN+rVV10 by independent particles, moved to HSE06's gap, without excitons, local fields, phonons or spin–orbit coupling", "program": "dft", "known_error": "In our tests on three crystals of molecules or rare-gas atoms the refractive index was 6 to 9% too high, partly because their relaxed cells are denser than the measured ones."}, "notes": ["Local fields, which are strong in a molecule or a molecular ion, would lower the index most along its bonds, and can halve the birefringence.", "The onsets rest on HSE06's gap, which is too narrow in such crystals, and leave out excitons, which lower a real edge and so take back much of that error, or reverse it. In our two tests, that gap lay 0.3 and 0.4 eV above the measured edge of absorption.", "Coordinates of k are in the reciprocal axes of the conventional cell."], "caution": "Some of these results are doubtful; see the notes after them.", "values": {"refractive_index_at_long_wavelengths": 2.16, "electronic_permittivity": 4.67, "refractive_index_at_589_nm": 2.61, "refractive_index_at_589_nm_by_polarisation": {"nearly perpendicular to the bc plane": 2.23, "at 4° from c": 2.42, "along b": 3.1}, "birefringence_at_long_wavelengths": 0.424, "birefringence_at_589_nm": 0.864, "abbe_number": null, "onset_of_direct_absorption_at_1_per_μm_eV": 1.96, "onset_above_band_gap_eV": 0.16, "onset_of_direct_absorption_at_10_per_μm_eV": 2.21, "direct_absorption_at_589_nm_per_μm": 4.1, "efficiency_of_an_ideal_solar_cell_0.5_μm_thick_by_direct_absorption_percent": 20.8}, "structure": {"cell": {"a": 3.839, "b": 11.482, "c": 8.026, "beta": 98.48}, "sites": [["C", "4e", 0.0463, 0.1251, 0.1472], ["C", "4e", 0.419, 0.0061, 0.4096], ["H", "4e", 0.0979, 0.7058, 0.386], ["H", "4e", 0.1273, 0.5498, 0.3741], ["H", "4e", 0.2611, 0.1167, 0.073], ["S", "4e", 0.212, 0.1383, 0.3668], ["S", "4e", 0.4402, 0.5988, 0.7712]], "relaxed_in": "r²SCAN+rVV10", "starting_structure": "a measured one from the Crystallography Open Database"}, "ground_state": {"method": "r²SCAN+rVV10", "program": "dft", "energy_above_hull_meV_per_atom": 152, "magnetic_order": "none"}, "notes_on_the_results": {"notes": ["Every transition is moved up by 0.78 eV, which makes the least direct gap 1.92 eV, as in HSE06. The band gap in HSE06 is 1.80 eV, and without phonons nothing is absorbed between the two.", "The transition across r²SCAN+rVV10's least direct gap, at the zone-boundary point k = (0.5, 0, 0), is weak: its Kane energy 2|p|²/m is 0.05 eV, as a mean over polarisations. The first transition at that point whose mean Kane energy is 1 eV or more lies 1.91 eV higher.", "Some polarisation reaches 1 per μm at 1.95 eV, and at 2.12 eV all of them do, a spread of 0.17 eV. The first polarisation lies along b and the last nearly perpendicular to the ab plane, 90° apart.", "Up to 9 eV, the mean ε₂, smoothed by 0.1 eV, has 7 peaks, of which the lowest in energy and the most prominent are 1.8 at 2.2 eV, 4.9 at 3.0 eV, 5.1 at 4.5 eV and 3.5 at 6.6 eV.", "Light of 589 nm lies above the direct gap, so the index there is the real part of a complex one, which we haven't tested and which can change fast with the wavelength. The mean index rises by 0.1964 from 656 to 486 nm, for an Abbe number of 8.2, which doesn't count, since the crystal absorbs at or near those wavelengths.", "Sunlight (AM1.5G) offers 19.5 mA/cm² above the band gap of 1.80 eV, of which a film 500 nm thick on a mirror, with no reflection at its front, absorbs 15.1 by direct transitions. With only the radiative loss of a perfect absorber with that gap, a film's efficiency would be 20.8%.", "The remaining notes are on the crystal's structure and ground state.", "Its volume ends 7% smaller than in the measured structure from which it began. The calculation leaves out thermal and zero-point expansion.", "In our tests on crystals of molecules, so narrow a gap in r²SCAN+rVV10 was typically 25 to 40% narrower than HSE06's, which may itself be too narrow."]}, "run_times": {"this_property": ["HSE06 single point with band energies (28 atoms, 48 k-points, bands at 6 k-points): 29 s on 16 vCPUs (AMD EPYC).", "r²SCAN+rVV10 single point with independent-particle optics (28 atoms, 48 k-points, 124 bands, k·p interpolation between the k-points): 21 s on 16 vCPUs (AMD EPYC).", "r²SCAN+rVV10 single point with independent-particle optics (28 atoms, 48 k-points, 1 k-point for the optics, 36 empty bands): 14 s on 16 vCPUs (AMD EPYC).", "Together these used 17 vCPU-minutes."]}}